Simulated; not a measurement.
{"film": "Ni", "face": "Ni(111)", "precursor": "Ni(acac)2", "co_reactants": ["HCOOH"], "abbreviations": {"Hacac": "acetylacetone (enol), C5H8O2", "acac": "acetylacetonate, C5H7O2"}, "about": "A calculated cycle of thermal atomic layer deposition (ALD), in growth on one face of the film itself, so it says nothing of nucleation on another material. Its values are calculated, and use a measurement only where they say so. The precursor and the process may never have been tried, and volatility wasn't calculated. * marks an adsorbed species, (g) a gas and (s) a solid. Formulas show which atoms are joined, and no multiple bonds.", "caveat": "In rev-vdW-DF2's tests of this slab with Cl, CO and an adatom, a finer k-mesh than the energies' moved an energy of adsorption by up to 0.01 eV (0.8%), a wider cell (where the site was the same) by 0.007 eV (0.4%), and more held layers by 0.01 eV (0.6%), where the percentages are of those energies' mean size. r²SCAN+rVV10 makes the clean slab a stronger magnet than rev-vdW-DF2 does (0.81 μB an atom against 0.65), and can stand apart on it: counted from CH₄ and H₂, it puts a C atom 0.48 eV higher, against at most 0.13 on the pure metals without spin.", "series": ["Thermal ALD on Ni(111) with HCOOH, in which the metal's precursor changes", "Thermal ALD on Ni(111) from Ni(acac)2, in which the co-reactant changes", "Thermal ALD from Ni(acac)2 and HCOOH, in which the film or its face changes"], "conditions": "Ni(acac)2 at 10 Pa for 2 s, then HCOOH at 100 Pa for 10 s, each followed by 5 s in vacuum.", "method": {"slab": "The slab was cut from the crystal at rev-vdW-DF2's lattice (a = 3.497 Å), and is 6.1 Å thick, with its lowest 50% of atoms held. It's a magnet in rev-vdW-DF2, with up to 0.7 μB on an atom, and the learned potentials that proposed its structures take no spin.", "dft": "Plane-wave PAW DFT in our DFT code. Each adsorbed fragment and each step was calculated alone on a slab about 11 to 14 Å wide. Learned potentials proposed poses and paths, and rev-vdW-DF2 gave the structures and the adsorbates' harmonic vibrations. r²SCAN+rVV10, optB88-vdW and RPBE are single points on those. optB88-vdW is close kin to rev-vdW-DF2, so their agreement shows little. RPBE has no dispersion, and can leave a molecule unbound on those structures, which acts as a false barrier to its landing, so its kinetics means little for bulky precursors.", "network": "The steps were listed by rule: the loss of each ligand, the scissions of small fragments, chosen transfers of H and of ligands, and the ways to volatile products. A step outside that list may be faster. A metal complex or silane that any of our cycles doses is taken only in the pose in which it lands, even where a step makes it on the face. Some have a form that is lower by 0.2 to about 2 eV, so such a step can be far too slow. A larger ligand breaks down only by the one or two routes that a rough search with the learned potential PET-MAD found easiest, and takes H in one order. That choice matters: for one Ru precursor, adding other cycles' carbon fragments cut the growth 7 to 600 times, and the precursor's own deposition thousands of times.", "rates": "Harmonic transition-state theory, on the adsorbates' own modes less a saddle's lowest, with those under 50 cm⁻¹ raised to that, and ideal gases with their full entropy. There's no tunnelling, and equivalent paths count once. Diffusion and a molecule's landing in its adsorbed state are assumed to have no barrier. An atom joins or leaves a solid, with no barrier, as a bare adatom. On a flat face a lone one usually lies well above the solid, so the last ligand may leave more easily at a real step or island. A metal atom can also do so with one of the face's O, as at a kink, and in a further run with one halogen. Either can give etching, which may or may not be real. Where DFT's layers of a compound film's own elements, or of Al or Zn, gather into islands, atoms also pass straight between those and the solids, which can speed etching as well as growth, though a step's values are a lone adatom's. Other atoms first have to leave theirs.", "simulation": "Our own mean-field rate equations, with 15 sites a nm² and nothing fitted to measurements, ran from the clean face for up to 100 cycles. Residues can go on building up for thousands, so even a growth that isn't marked as still changing may later fall, or stop. By-products never return, one with a metal, Si or B but no C or H leaves no faster than its vapour pressure in that functional allows (where it isn't also a reactant, and the calculated solids and 100 Pa of O2 can make it up; RPBE's is often many powers of ten above the others', and can give false etching), and the face keeps its structure. In a cycle, residues stay on top and block the face, and a solid that their chemical potentials favour is only noted. The precursor was also run by itself, on the steps that all its cycles on this face share, and once more with its metal's carbides, nitrides, oxides and phosphides free to grow and one atomic layer of the film within reach. Any carbon of its own can also become graphite, with no barrier, in a third such run, and in no other. In those three its own O, and its N except on a nitride, are crowded as its other fragments are. No other solid has a surface of its own, so the model can miss the growth of an oxide that ends a real window. The cycles ended sooner only where they repeated exactly, or were very slow to integrate. Any others are marked as still changing if their deposit varied by over 5% plus 0.005 atoms a nm² in the last 30, unless they swing. A swing's mean can depend on the time steps. Bare foreign adatoms that are under 1e-20 a site name no solid, unless the face also holds islands of them, or bare carbon chains.", "crowding": "A fragment's binding weakens as in DFT's layers of it, or of one with the same two or more atoms other than H, and steeply beyond the densest, which a small cell can make too sharp for a large ligand. Any other, and NH3, is raised by the layer's spreading pressure times its van der Waals footprint, and if it's volatile by at most its binding. Any attraction in DFT's layers is left out, unless single atoms gather into islands. A gas with a calculated vapour pressure counts as volatile above 1e-4 Pa, a sharp switch that can itself start or stop the growth. Only this cycle's own layers lend their curves, so another cycle on this face may crowd the same fragment differently. A molecule that may lie on top of the layer takes almost no room, so one that evaporates slowly can pile up past a layer. A metal complex's saddle is raised as its reactants are, and any other by the mean of its two sides. There are no hydrogen bonds between unlike species, so NH3 and H2O are hindered too much. In 5678 of our rev-vdW-DF2 calculations of a fragment or a saddle in a layer of another, made after this rule was chosen, the mean rise was 0.52 eV, and 0.80 eV by this rule, whose mean error was 0.50 eV (77% of the rises' mean size). 40% of those layers were of O, CO, Cl or F, and 75% on pure metals. A full layer can jam, since a step's products need their whole size in it, which can give a false lack of growth. Growth can be very sensitive to those sizes: making one residue 7% smaller cut one cycle's a hundredfold, and giving fragments that differ only in H their own sizes, in place of one, moved some onsets by over 200 K, in several functionals alike. The model also assumes that H crowds only H, that bare metal atoms crowd only each other, that a co-reactant's own O, N, halogen, Si, B, Al or Zn species crowd only each other (but for O beside a halide or oxide precursor), and that all the rest crowd each other. In DFT's layers those groups do crowd each other. The assumption stands in for a real layer's defects and for reactions on top of it, so the groups' amounts can add up to more than a real face holds. One further run has a single group. Where a layer was calculated in two cells, and its lone fragment binds more strongly in the wider one than in the narrower, that gain is left out, as is any smaller repulsion."}, "checks_against_measurements": ["This model missed our pass mark against published processes (70% of each outcome right, and temperatures within 50 K, better than guessing their median and 75% in order). So did an earlier version, whose cases guided its changes. It ran at its own doses, on flat faces, and is fitted to no case, but wasn't built blind to any. Growth counted, self-limited or not, at any temperature that the paper tried, unless one foreign solid stayed favoured. The figures are rev-vdW-DF2's. Its new cases are too few for a pass. Of 6 processes that grew the metal, it grew it in 3, but all of those are just old cases with one more dose. In 6 that grew an oxide or a nitride, it grew no metal, but nothing else either. For 7 precursors, its temperatures of decomposition were a mean 219 K from the published ones (42% of the absolute temperature; +162 K with its sign), or 120 K (23%; +40 K) if their carbon can become graphite, against 85 K for guessing their median. Many of the published ones are only upper bounds, and one is disputed. On the old cases, which are no test of the changes, it grew the metal in 19 of the 24 that did (RPBE in 4, and rev-vdW-DF2 in 2 if every adsorbate crowds every other), and wrongly in 3 of the 11 that didn't. It was off by 78 K (16%; +58 K) in 18 lowest reported temperatures of growth, against 47 K for guessing, and by 267 K (50%; +255 K) in 8 of decomposition, or 126 K (24%; +37 K) with graphite, against 86 K. Temperatures outside 50 to 650 °C count as those ends, and without graphite 9 of the 15 precursors didn't decompose below 650 °C. Most of the processes that grew the metal burn the ligands of Ru, Rh or Ir, and none confirms the model's growth from a chloride, or of a silicide or an aluminide.", "The model also missed our pass mark on published processes for Co, Cu, Ni, Pt, W and four nitrides, with no silicide or aluminide among them. They were listed beforehand, but the model was then changed after runs on closely related cycles, and a few weren't calculated. In rev-vdW-DF2 it grew the metal in 13 of 15 that did (7 if every adsorbate crowds every other, and 4 in RPBE), though two of those were only a Cu precursor's own decomposition. The count stayed at 13 until more of nitrogen's steps were added, which made it 14, but that came after these results had been seen, so the gain is no test. It grew the metal in just 2 of 12 more that had been set aside as poorer tests. It grew a conducting nitride in 2 of 10 that did, and only from 450 °C. Of 28 that gave an oxide, another nitride or nothing, it wrongly grew the conductor in 11 (4 with that crowding), and nothing in 14. With O₂ or O₃ as the only co-reactant, all 12 processes of Co, Cu, Ni and W really gave oxides, but it gave the metal in 7. It was off by a mean 122 K (23% of the absolute temperature; +89 K with its sign) in 11 lowest reported temperatures of growth, most of all on the nitrides, against 79 K for guessing their median. In 11 temperatures of decomposition, many only bounds and none on Cu or Ni, it was off by 264 K (51%; +264 K), or 135 K (26%; +84 K) with graphite, against 66 K. Those figures count as 650 °C the 2 that didn't grow below that, and the 7 that didn't decompose (1 with graphite).", "Against the tabulated enthalpies of 26 whole reactions of 12 precursors (halides, carbonyls and RuO₄), for each molecule of precursor, the mean absolute error was 1.57 eV (47% of the mean size) in rev-vdW-DF2, 1.59 (47%) in r²SCAN+rVV10, 1.94 (57%) in optB88-vdW and 1.76 (52%) in RPBE. Every one was too far uphill in every method, so the methods' spread doesn't show this error. VASP repeated three of them in all but RPBE, and was a further 0.05 to 0.36 eV uphill (2% to 13% of the error). In rev-vdW-DF2, 93 differences between them of over 0.3 eV (5.1 on average) were 15% off, and 95% had the right sign. So rev-vdW-DF2 missed our pass mark (0.5 eV and 15%). For 3 that burn two precursors' ligands, the mean absolute error was 5.53 eV (8.9% of the mean size) in rev-vdW-DF2, 4.46 (7.1%) in r²SCAN+rVV10, 5.67 (9.1%) in optB88-vdW and 4.88 (7.8%) in RPBE. So rev-vdW-DF2 missed our pass mark (the same).", "Against 15 barriers of small molecules on Ru, Rh, Ir and NiAl, derived from measurements (three are those of functionals that match molecular beams, one of them RPBE), the mean absolute error was 0.41 eV (46% of the mean size) in rev-vdW-DF2, 0.50 (55%) in r²SCAN+rVV10, 0.35 (39%) in optB88-vdW and 0.16 (18%) in RPBE. On average rev-vdW-DF2 put the 7 from the gas 0.56 eV (77%) too low, the 5 splittings on the surface 0.29 eV (31%) too low and the 3 recombinations 0.28 eV (22%) too high. In rev-vdW-DF2, 29 differences between them of over 0.2 eV (0.87 on average) were 58% off, and 86% had the right sign. So rev-vdW-DF2 missed our pass mark (0.2 eV and 25%, with differences under 50% off and 85% right in sign). RPBE met it. Trends between faces are barely tested. No measured case had a halogen, a precursor or a large ligand, or was on Mo or a silicide.", "Against 9 binding energies of H, O and small molecules on Ru, Rh and Ir, derived from measurements, the mean absolute error was 0.33 eV (29% of the mean size) in rev-vdW-DF2, 0.49 (43%) in r²SCAN+rVV10, 0.33 (29%) in optB88-vdW and 0.29 (25%) in RPBE. In rev-vdW-DF2, all of them were too strong. RPBE's error is mostly that of NH₃ and two alkanes, which it binds too weakly or not at all. In rev-vdW-DF2, 7 differences between them of over 0.2 eV (0.61 on average) were 25% off, and 100% had the right sign. So rev-vdW-DF2 missed our pass mark (0.2 eV and 25%, with differences under 50% off and 85% right in sign). Trends between faces are barely tested. No measured case had a halogen, a precursor or a large ligand, or was on Mo or a compound."], "this_network": {"fragments": 51, "steps": {"with a saddle": 82, "with no saddle on their lowest proposed path": 1}, "layers": 12}, "how_steps_are_given": "Each functional's list is the reaction energy and the barrier (electronic, in eV), and log10 of the rate constant per second at 200, 300 and 400 °C. All are for the bare face, and count from reactants that lie apart, so crowding changes them. A rate is the constant times each reactant's coverage, and a landing's is for one site at its dose's pressure. The bonds and the prefactor are rev-vdW-DF2's, and the prefactor goes with the electronic barrier at 300 °C. The lists of fastest steps rank only scissions, chosen transfers and desorption, and not additions or most other reverse steps, which may be faster.", "cycle": {"simulation": "rev-vdW-DF2's at 375 °C", "outcome": "self-limited growth", "its last cycle's balance for each Ni atom, to two figures, without traces but with side reactions, which an endless supply of gas can make huge": "Ni(acac)2(g) + 700000 HCOOH(g) → Ni(s) + 0.083 CH2CO(g) + 700000 CO2(g) + 1700 CO(g) + 700000 H2(g) + 1600 H2O(g)", "route": "One closed route along that cycle's net flows, for one unit of Ni. Others run beside it, so its net reaction needn't be the balance.", "net": {"reaction": "Ni(acac)2(g) + 6 HCOOH(g) → Ni(s) + 16 CO(g) + 13 H2(g)", "electronic energy, and free energy at 200, 300 and 400 °C with each gas at 1 bar, in eV": {"rev-vdW-DF2": [21.07, 2.87, -0.19, -3.26], "r²SCAN+rVV10": [23.2, 5.0, 1.94, -1.14], "optB88-vdW": [19.89, 1.69, -1.37, -4.45], "RPBE": [17.82, -0.37, -3.43, -6.51]}, "agreement": "The functionals disagree on the sign at 300 °C, where they differ by up to 5.37 eV, or 310% of its mean size.", "by_other_methods": {"about": "Enthalpy at 298 K, partly from measurement. The gases and the solid's free atoms are in each method, in Gaussians, with rev-vdW-DF2's vibrations. The atoms condense by their elements' measured enthalpies of sublimation (CRC Handbook, 2000), and a compound forms from its elements in rev-vdW-DF2. It has no spin–orbit coupling, whose lowering of a heavy atom would put deposition further downhill. No rate or simulation uses it. Against the tabulated enthalpies of 12 reductions of gaseous halides and oxides by H₂, the mean absolute error was 0.46 eV (20% of the mean size) in ωB97M-V, 0.55 (23%) in ωB97M(2) and 0.35 (15%) in CCSD(T). So ωB97M-V missed our pass mark (0.5 eV and 15%). On the 26 reactions by which the slabs' methods were checked, the mean absolute error was 0.72 eV (21% of the mean size) in ωB97M-V, 0.85 (25%) in ωB97M(2) and 0.32 (9.4%) in CCSD(T). On the 3 that burn ligands, the mean absolute error was 1.68 eV (2.7% of the mean size) in ωB97M-V, 1.68 (2.7%) in ωB97M(2) and 0.32 (2.1%) in CCSD(T) (on the 1 that gave a value). No scored case had Rh or Ir. The double hybrid ωB97M(2) can break down on Ni and Co complexes: it gives 4.0 eV for Ni(CO)4 → Ni + 4 CO, over twice CCSD(T)'s 1.9. No scored case had Co.", "enthalpy_at_25_°C_eV": {"CCSD(T)": 12.58, "ωB97M-V": 13.53, "ωB97M(2)": 13.57}}}, "doses": [{"dose": "Ni(acac)2", "sum": "Ni(acac)2(g) → Ni(s) + 4 CO(g) + 7 H2(g) + 3 C2*", "steps": [{"step": "Ni(acac)2(g) → Ni(acac)2*", "rev-vdW-DF2": [-2.17, 0.0, 3.7, 3.7, 3.6], "r²SCAN+rVV10": [-2.93, 0.0, 3.7, 3.7, 3.6], "optB88-vdW": [-2.18, 0.0, 3.7, 3.7, 3.6], "RPBE": [1.53, 1.53, -20.2, -17.4, -15.4]}, {"step": "Ni(acac)2* → Ni(CH3C(O)CHC(CH2)O)(acac)* + H*", "rev-vdW-DF2": [-0.3, 0.44, 10.3, 10.9, 11.4], "r²SCAN+rVV10": [-0.62, 0.17, 13.0, 13.1, 13.1], "optB88-vdW": [-0.28, 0.49, 9.8, 10.5, 11.0], "RPBE": [-0.27, 0.43, 10.5, 11.1, 11.5], "bonds_at_the_saddle": "C–H 1.45 Å", "log10_prefactor": 14.8}, {"step": "Ni(CH3C(O)CHC(CH2)O)(acac)* → Ni(acac)* + CH3C(O)CHC(CH2)O*", "rev-vdW-DF2": [0.56, 0.98, 3.1, 5.0, 6.2], "r²SCAN+rVV10": [0.72, 1.06, 2.3, 4.2, 5.6], "optB88-vdW": [0.54, 0.96, 3.4, 5.2, 6.4], "RPBE": [-0.55, 0.63, 6.8, 8.0, 8.8], "bonds_at_the_saddle": "Ni–O 2.53 Å", "log10_prefactor": 13.6}, {"step": "Ni(acac)* → Ni(CH3C(O)CHC(CH2)O)* + H*", "rev-vdW-DF2": [-0.26, 0.46, 8.8, 9.4, 9.8], "r²SCAN+rVV10": [-0.41, 0.36, 9.8, 10.2, 10.5], "optB88-vdW": [-0.16, 0.6, 7.3, 8.1, 8.7], "RPBE": [0.6, 1.32, -0.3, 1.8, 3.3], "bonds_at_the_saddle": "C–H 1.45 Å", "log10_prefactor": 13.4}, {"step": "Ni(CH3C(O)CHC(CH2)O)* → Ni* + CH3C(O)CHC(CH2)O*", "rev-vdW-DF2": [0.57, 0.85, 4.1, 5.7, 6.8], "r²SCAN+rVV10": [0.6, 0.94, 3.2, 4.9, 6.1], "optB88-vdW": [0.65, 0.84, 4.2, 5.8, 6.8], "RPBE": [0.79, 0.92, 3.3, 5.0, 6.2], "bonds_at_the_saddle": "Ni–O 2.52 Å", "log10_prefactor": 13.1}, {"step": "CH3C(O)CHC(CH2)O* → CH2C(O)CHC(CH2)O* + H*", "times": "2", "rev-vdW-DF2": [-0.03, 0.59, 7.7, 8.6, 9.2], "r²SCAN+rVV10": [-0.01, 0.77, 5.8, 7.0, 7.9], "optB88-vdW": [0.06, 0.66, 7.0, 8.0, 8.7], "RPBE": [0.25, 0.73, 6.3, 7.4, 8.2], "bonds_at_the_saddle": "C–H 1.47 Å", "log10_prefactor": 13.8}, {"step": "CH2C(O)CHC(CH2)O* → CH2C(O)CHCO* + CH2*", "times": "2", "rev-vdW-DF2": [0.37, 0.98, 4.1, 5.8, 7.0], "r²SCAN+rVV10": [0.48, 1.06, 3.2, 5.1, 6.4], "optB88-vdW": [0.49, 1.02, 3.7, 5.4, 6.7], "RPBE": [0.43, 0.96, 4.3, 5.9, 7.1], "bonds_at_the_saddle": "C–C 2.04 Å", "log10_prefactor": 14.4}, {"step": "CH2C(O)CHCO* → CH2C(CH)O* + CO*", "times": "2", "rev-vdW-DF2": [-0.39, 0.61, 7.4, 8.5, 9.2], "r²SCAN+rVV10": [-0.12, 0.84, 4.9, 6.4, 7.5], "optB88-vdW": [-0.4, 0.62, 7.3, 8.4, 9.2], "RPBE": [-0.54, 0.52, 8.3, 9.2, 9.9], "bonds_at_the_saddle": "C–C 1.86 Å", "log10_prefactor": 13.8}, {"step": "CH2C(CH)O* → CH2CO* + CH*", "times": "2", "rev-vdW-DF2": [-0.19, 0.53, 8.0, 9.0, 9.7], "r²SCAN+rVV10": [0.01, 0.6, 7.3, 8.4, 9.2], "optB88-vdW": [-0.16, 0.54, 7.9, 8.9, 9.6], "RPBE": [-0.27, 0.49, 8.5, 9.4, 10.0], "bonds_at_the_saddle": "C–C 1.92 Å", "log10_prefactor": 13.7}, {"step": "CH2CO* → CHCO* + H*", "times": "2", "rev-vdW-DF2": [-0.42, 0.43, 10.0, 10.6, 11.0], "r²SCAN+rVV10": [-0.39, 0.49, 9.4, 10.1, 10.6], "optB88-vdW": [-0.33, 0.55, 8.8, 9.6, 10.2], "RPBE": [-0.35, 0.49, 9.4, 10.0, 10.5], "bonds_at_the_saddle": "C–H 1.39 Å", "log10_prefactor": 14.4}, {"step": "CHCO* → CO* + CH*", "times": "2", "rev-vdW-DF2": [-0.83, 0.31, 10.2, 10.8, 11.2], "r²SCAN+rVV10": [-0.58, 0.49, 8.3, 9.2, 9.8], "optB88-vdW": [-0.88, 0.3, 10.3, 10.9, 11.2], "RPBE": [-0.91, 0.24, 10.9, 11.4, 11.7], "bonds_at_the_saddle": "C–C 1.80 Å", "log10_prefactor": 13.5}, {"step": "CO* → CO(g)", "times": "4", "rev-vdW-DF2": [2.01, 2.01, -4.7, -1.1, 1.4], "r²SCAN+rVV10": [2.03, 2.03, -4.9, -1.3, 1.2], "optB88-vdW": [1.93, 1.93, -3.9, -0.4, 2.0], "RPBE": [1.48, 1.48, 1.0, 3.6, 5.4], "log10_prefactor": 16.5}, {"step": "CH2* → CH* + H*", "times": "2", "rev-vdW-DF2": [-0.38, 0.29, 10.8, 11.2, 11.5], "r²SCAN+rVV10": [-0.29, 0.35, 10.0, 10.6, 11.0], "optB88-vdW": [-0.36, 0.31, 10.5, 10.9, 11.3], "RPBE": [-0.33, 0.32, 10.4, 10.9, 11.3], "bonds_at_the_saddle": "C–H 1.67 Å", "log10_prefactor": 13.7}, {"step": "2 CH* → C2H2*", "times": "3", "rev-vdW-DF2": [-0.32, 0.75, 5.0, 6.5, 7.4], "r²SCAN+rVV10": [-0.52, 0.66, 6.0, 7.3, 8.1], "optB88-vdW": [-0.28, 0.78, 4.6, 6.1, 7.2], "RPBE": [-0.31, 0.78, 4.7, 6.2, 7.2], "bonds_at_the_saddle": "C–C 1.90 Å", "log10_prefactor": 13.0}, {"step": "C2H2* → CHC* + H*", "times": "3", "rev-vdW-DF2": [0.31, 1.13, 2.9, 4.8, 6.1], "r²SCAN+rVV10": [0.29, 1.13, 2.9, 4.8, 6.2], "optB88-vdW": [0.34, 1.17, 2.4, 4.4, 5.8], "RPBE": [0.39, 1.24, 1.7, 3.9, 5.3], "bonds_at_the_saddle": "C–H 1.77 Å", "log10_prefactor": 14.7}, {"step": "CHC* → C2* + H*", "times": "3", "rev-vdW-DF2": [0.51, 1.3, 1.0, 3.1, 4.7], "r²SCAN+rVV10": [0.42, 1.28, 1.2, 3.3, 4.8], "optB88-vdW": [0.53, 1.35, 0.4, 2.6, 4.2], "RPBE": [0.57, 1.35, 0.4, 2.7, 4.3], "bonds_at_the_saddle": "C–H 1.46 Å", "log10_prefactor": 14.5}, {"step": "2 H* → H2*, with no saddle by assumption", "times": "7", "note": "Many starts of H2* fell apart as they relaxed on the learned potential PET-MAD, so the simulation lets it split and rejoin with no saddle, beside any path that has one. DFT didn't test that.", "reaction_energy_eV": {"rev-vdW-DF2": 0.82, "r²SCAN+rVV10": 0.85, "optB88-vdW": 0.79, "RPBE": 0.76}}, {"step": "H2* → H2(g)", "times": "7", "rev-vdW-DF2": [0.26, 0.26, 11.8, 12.2, 12.4], "r²SCAN+rVV10": [0.35, 0.35, 10.9, 11.4, 11.7], "optB88-vdW": [0.2, 0.2, 12.5, 12.7, 12.9], "RPBE": [0.0, 0.0, 13.0, 13.1, 13.1], "log10_prefactor": 14.4}, {"step": "Ni* → Ni(s)", "reaction_energy_eV": {"rev-vdW-DF2": -1.17, "r²SCAN+rVV10": -1.26, "optB88-vdW": -1.11, "RPBE": -1.05}}]}, {"dose": "HCOOH", "sum": "6 HCOOH(g) + 3 C2* → 12 CO(g) + 6 H2(g)", "steps": [{"step": "HCOOH(g) → HCOOH*", "times": "6", "rev-vdW-DF2": [-0.67, 0.0, 5.1, 5.0, 5.0], "r²SCAN+rVV10": [-0.84, 0.0, 5.1, 5.0, 5.0], "optB88-vdW": [-0.71, 0.0, 5.1, 5.0, 5.0], "RPBE": [-0.05, 0.0, 1.9, 1.9, 2.0]}, {"step": "HCOOH* → COOH* + H*", "times": "6", "rev-vdW-DF2": [-0.4, 0.52, 8.0, 8.8, 9.3], "r²SCAN+rVV10": [-0.5, 0.44, 8.8, 9.4, 9.9], "optB88-vdW": [-0.33, 0.59, 7.2, 8.1, 8.8], "RPBE": [-0.18, 0.72, 5.8, 7.0, 7.8], "bonds_at_the_saddle": "C–H 1.33 Å", "log10_prefactor": 13.3}, {"step": "COOH* → CO* + OH*", "times": "6", "rev-vdW-DF2": [-1.06, 0.46, 9.2, 10.0, 10.5], "r²SCAN+rVV10": [-1.19, 0.44, 9.4, 10.2, 10.7], "optB88-vdW": [-1.07, 0.4, 9.8, 10.4, 10.9], "RPBE": [-0.88, 0.42, 9.5, 10.3, 10.8], "bonds_at_the_saddle": "C–O 1.76 Å", "log10_prefactor": 14.0}, {"step": "OH* → H* + O*", "times": "6", "rev-vdW-DF2": [-0.22, 1.03, 4.0, 5.6, 6.8], "r²SCAN+rVV10": [-0.03, 1.27, 1.5, 3.6, 5.0], "optB88-vdW": [-0.19, 1.09, 3.4, 5.1, 6.3], "RPBE": [-0.18, 1.05, 3.9, 5.5, 6.7], "bonds_at_the_saddle": "O–H 1.32 Å", "log10_prefactor": 14.7}, {"step": "C2* + H* → CHC*", "times": "3", "rev-vdW-DF2": [-0.51, 0.79, 5.5, 6.9, 7.9], "r²SCAN+rVV10": [-0.42, 0.86, 4.7, 6.3, 7.4], "optB88-vdW": [-0.53, 0.82, 5.1, 6.6, 7.6], "RPBE": [-0.57, 0.78, 5.6, 7.0, 7.9], "bonds_at_the_saddle": "C–H 1.46 Å", "log10_prefactor": 13.8}, {"step": "CHC* + H* → C2H2*", "times": "3", "rev-vdW-DF2": [-0.31, 0.82, 5.1, 6.6, 7.7], "r²SCAN+rVV10": [-0.29, 0.84, 4.9, 6.5, 7.6], "optB88-vdW": [-0.34, 0.83, 4.9, 6.5, 7.6], "RPBE": [-0.39, 0.85, 4.8, 6.3, 7.5], "bonds_at_the_saddle": "C–H 1.77 Å", "log10_prefactor": 13.8}, {"step": "C2H2* → 2 CH*", "times": "3", "rev-vdW-DF2": [0.32, 1.07, 2.0, 4.0, 5.3], "r²SCAN+rVV10": [0.52, 1.18, 0.8, 2.9, 4.4], "optB88-vdW": [0.28, 1.07, 2.0, 4.0, 5.3], "RPBE": [0.31, 1.09, 1.8, 3.8, 5.2], "bonds_at_the_saddle": "C–C 1.90 Å", "log10_prefactor": 13.3}, {"step": "CH* + O* → HCO*", "times": "6", "rev-vdW-DF2": [0.52, 1.46, -2.2, 0.5, 2.4], "r²SCAN+rVV10": [0.6, 1.5, -2.7, 0.2, 2.1], "optB88-vdW": [0.49, 1.47, -2.3, 0.4, 2.4], "RPBE": [0.38, 1.47, -2.3, 0.5, 2.4], "bonds_at_the_saddle": "C–O 1.78 Å", "log10_prefactor": 13.4}, {"step": "HCO* → CO* + H*", "times": "6", "rev-vdW-DF2": [-1.26, 0.21, 11.3, 11.7, 11.9], "r²SCAN+rVV10": [-1.22, 0.16, 11.8, 12.1, 12.2], "optB88-vdW": [-1.21, 0.25, 10.9, 11.3, 11.6], "RPBE": [-1.31, 0.22, 11.2, 11.6, 11.8], "bonds_at_the_saddle": "C–H 1.17 Å", "log10_prefactor": 13.5}, {"step": "CO* → CO(g)", "times": "12", "values": "as above"}, {"step": "2 H* → H2*", "times": "6", "rev-vdW-DF2": [0.82, 0.89, 5.2, 6.9, 8.1], "r²SCAN+rVV10": [0.85, 0.92, 4.8, 6.6, 7.9], "optB88-vdW": [0.79, 0.89, 5.3, 7.0, 8.2], "RPBE": [0.76, 0.85, 5.8, 7.4, 8.5], "bonds_at_the_saddle": "H–H 1.13 Å", "log10_prefactor": 14.8}, {"step": "H2* → H2(g)", "times": "6", "values": "as above"}]}]}, "competing_reactions": {"fastest_steps_of_each_reactant_and_ligand": {"Ni(acac)2*": [{"step": "Ni(acac)2* → Ni(CH3C(O)CHC(CH2)O)(acac)* + H*", "values": "as above"}, {"step": "Ni(acac)2* → Ni(acac)* + acac*", "note": "Its lowest proposed path only rose, with no saddle, so the barrier is a lower bound for that path.", "rev-vdW-DF2": [0.31, 0.6, 7.4, 8.6, 9.4], "r²SCAN+rVV10": [0.21, 0.39, 9.7, 10.5, 11.1], "optB88-vdW": [0.26, 0.52, 8.3, 9.3, 10.0], "RPBE": [-0.87, 0.25, 11.2, 11.7, 12.1], "log10_prefactor": 13.9}, {"step": "Ni(acac)2* + H* → Ni(acac)* + Hacac*", "note": "Its top is the highest of several saddles.", "rev-vdW-DF2": [0.78, 1.18, 0.7, 3.1, 4.9], "r²SCAN+rVV10": [0.92, 1.28, -0.3, 2.3, 4.2], "optB88-vdW": [0.71, 1.09, 1.6, 3.9, 5.5], "RPBE": [-0.58, 0.56, 7.3, 8.6, 9.5], "bonds_at_the_saddle": "Ni–O 2.45 Å, O–H 0.99 Å", "log10_prefactor": 13.6}, {"step": "Ni(acac)2* → Ni(acac)2(g)", "rev-vdW-DF2": [2.17, 2.17, -2.7, 1.5, 4.3], "r²SCAN+rVV10": [2.93, 2.93, -10.7, -5.2, -1.3], "optB88-vdW": [2.18, 2.18, -2.7, 1.4, 4.3], "RPBE": [-1.53, 0.0, 13.0, 13.1, 13.1], "log10_prefactor": 20.6}], "HCOOH*": [{"step": "acac* + HCOOH* → Hacac* + HCOO*", "rev-vdW-DF2": [-0.25, 0.03, 12.7, 12.6, 12.5], "r²SCAN+rVV10": [-0.29, 0.0, 13.0, 13.1, 13.1], "optB88-vdW": [-0.29, 0.01, 12.9, 12.8, 12.7], "RPBE": [-0.23, 0.3, 9.8, 10.2, 10.5], "bonds_at_the_saddle": "O–H 1.24 Å, O–H 1.19 Å", "log10_prefactor": 12.8}, {"step": "HCOOH* → HCOO* + H*", "rev-vdW-DF2": [-0.71, 0.37, 10.8, 11.2, 11.5], "r²SCAN+rVV10": [-1.0, 0.38, 10.8, 11.2, 11.5], "optB88-vdW": [-0.73, 0.38, 10.8, 11.2, 11.5], "RPBE": [-0.52, 0.45, 9.9, 10.5, 10.9], "bonds_at_the_saddle": "O–H 1.48 Å", "log10_prefactor": 14.5}, {"step": "HCOOH* → HCOOH(g)", "rev-vdW-DF2": [0.67, 0.67, 9.7, 10.8, 11.5], "r²SCAN+rVV10": [0.84, 0.84, 7.8, 9.3, 10.2], "optB88-vdW": [0.71, 0.71, 9.2, 10.4, 11.2], "RPBE": [0.05, 0.05, 13.0, 13.1, 13.1], "log10_prefactor": 16.6}], "acac*": [{"step": "acac* + HCOOH* → Hacac* + HCOO*", "values": "as above"}, {"step": "acac* → CH3C(O)CHC(CH2)O* + H*", "rev-vdW-DF2": [-0.05, 0.72, 7.3, 8.4, 9.2], "r²SCAN+rVV10": [-0.11, 0.85, 5.8, 7.2, 8.2], "optB88-vdW": [0.0, 0.74, 7.0, 8.2, 9.0], "RPBE": [0.05, 0.65, 7.9, 8.9, 9.7], "bonds_at_the_saddle": "C–H 1.47 Å", "log10_prefactor": 14.7}]}, "the_precursor_alone": {"about": "One dose and purge of the precursor on the clean face at 400 °C, in rev-vdW-DF2's simulation.", "gases_given_off_less_taken_up_per_nm2": {"H2(g)": 11, "CO(g)": 6.3, "Ni(acac)2(g)": -1.6, "CH2CO(g)": 0.056}, "left_on_each_nm2": {"C2*": 4.7, "C*": 0.093}, "one_of_its_routes": "Ni(acac)2(g) → Ni(s) + 4 CO(g) + 7 H2(g) + 3 C2*", "steps": [{"step": "Ni(acac)2(g) → Ni(acac)2*", "values": "as above"}, {"step": "Ni(acac)2* → Ni(CH3C(O)CHC(CH2)O)(acac)* + H*", "values": "as above"}, {"step": "Ni(CH3C(O)CHC(CH2)O)(acac)* → Ni(acac)* + CH3C(O)CHC(CH2)O*", "values": "as above"}, {"step": "Ni(acac)* → Ni(CH3C(O)CHC(CH2)O)* + H*", "values": "as above"}, {"step": "Ni(CH3C(O)CHC(CH2)O)* → Ni* + CH3C(O)CHC(CH2)O*", "values": "as above"}, {"step": "CH3C(O)CHC(CH2)O* → CH2C(O)CHC(CH2)O* + H*", "times": "2", "values": "as above"}, {"step": "CH2C(O)CHC(CH2)O* → CH2C(O)CHCO* + CH2*", "times": "2", "values": "as above"}, {"step": "CH2C(O)CHCO* → CH2C(CH)O* + CO*", "times": "2", "values": "as above"}, {"step": "CH2C(CH)O* → CH2CO* + CH*", "times": "2", "values": "as above"}, {"step": "CH2CO* → CHCO* + H*", "times": "2", "values": "as above"}, {"step": "CHCO* → CO* + CH*", "times": "2", "values": "as above"}, {"step": "CO* → CO(g)", "times": "4", "values": "as above"}, {"step": "CH2* → CH* + H*", "times": "2", "values": "as above"}, {"step": "2 CH* → C2H2*", "times": "3", "values": "as above"}, {"step": "C2H2* → CHC* + H*", "times": "3", "values": "as above"}, {"step": "CHC* → C2* + H*", "times": "3", "values": "as above"}, {"step": "2 H* → H2*, with no saddle by assumption", "times": "7", "values": "as above"}, {"step": "H2* → H2(g)", "times": "7", "values": "as above"}, {"step": "Ni* → Ni(s)", "values": "as above"}]}, "by_thermodynamics": {"about": "Each reactant's most favourable overall reaction by itself or with the film, whatever its rate, among the calculated solids and this network's gases, by rev-vdW-DF2's free energy at 300 °C.", "Ni(acac)2": {"reaction": "Ni(acac)2(g) → Ni(s) + 9/2 C(s) + 2 CO2(g) + 7/2 CH4(g)", "electronic energy, and free energy at 200, 300 and 400 °C with each gas at 1 bar, in eV": {"rev-vdW-DF2": [-2.75, -5.83, -6.41, -6.97], "r²SCAN+rVV10": [-2.54, -5.63, -6.2, -6.77], "optB88-vdW": [-2.71, -5.79, -6.37, -6.93], "RPBE": [-3.05, -6.14, -6.71, -7.27]}, "agreement": "The functionals agree on the sign at 300 °C, where they differ by up to 0.51 eV, or 8% of its mean size."}, "HCOOH": {"reaction": "HCOOH(g) → 3/4 CO2(g) + 1/4 CH4(g) + 1/2 H2O(g)", "electronic energy, and free energy at 200, 300 and 400 °C with each gas at 1 bar, in eV": {"rev-vdW-DF2": [-0.48, -0.78, -0.84, -0.9], "r²SCAN+rVV10": [-0.51, -0.81, -0.87, -0.93], "optB88-vdW": [-0.5, -0.8, -0.86, -0.92], "RPBE": [-0.62, -0.92, -0.98, -1.04]}, "agreement": "The functionals agree on the sign at 300 °C, where they differ by up to 0.14 eV, or 16% of its mean size."}}, "decomposition_in_the_gas": {"method": "Single points in Gaussian bases in our DFT code, on PBE0-D3(BJ) structures, for the single steps that a search with the learned potential OrbMol-v2 found likeliest. Saddles have transition-state theory's rates, and bonds that break without one a ceiling, from rejoining at every collision. The rates are for 10 Pa of the vapour in 100 Pa of N2, and are forward ones alone, so less is lost where the products rejoin. Surfaces, chains and routes of several steps aren't counted, and can be far faster. Against 5 measured rates of silanes' and aluminium alkyls' eliminations at high pressure, the rates were off by a mean factor of 18.1 in ωB97M-V, 19.8 in PBE0-D3(BJ) and 86.0 in r²SCAN-D4. As free-energy barriers, in ωB97M-V, 8 differences between them of over 0.2 eV (0.68 on average) were 29% off, and 100% had the right sign. So ωB97M-V missed our pass mark (tenfold, with differences under 50% off and 85% right in sign). No transition metal's rate was checked, nor the slowing at low pressure. These rates aren't in the simulation.", "Ni(acac)2": {"fastest_at_400_°C": "Ni(acac)2 → Ni(acac)(CH3) + CH3C(O)CHCO", "doubts": ["Some of these results are doubtful; see the notes after them."], "log10 of a ceiling on the calculated channels' forward rate per second at 200, 300 and 400 °C": {"ωB97M-V": [-10.2, -6.0, -3.0], "PBE0-D3(BJ)": [-9.4, -5.3, -2.4], "r²SCAN-D4": [-10.0, -4.3, -0.3], "ωB97M(2)": [-12.4, -6.2, -1.9], "CCSD(T)": [-10.5, -4.7, -0.6]}, "notes_on_the_results": {"doubts": ["The fastest channel, Ni(acac)2 → Ni(acac)(CH3) + CH3C(O)CHCO, needs a change of spin, so its real rate may be lower by many powers of ten.", "ωB97M-V's barrier of Ni(acac)2 → Ni(acac)(CH3) + CH3C(O)CHCO is 31 kJ/mol above CCSD(T)'s 192 (both electronic), so the main value is unsure."]}}, "HCOOH": {"fastest_at_400_°C": "HCOOH → H2O + CO", "log10 of the calculated channels' forward rate per second at 200, 300 and 400 °C": {"ωB97M-V": [-18.4, -13.1, -9.4], "PBE0-D3(BJ)": [-18.0, -12.8, -9.1], "r²SCAN-D4": [-16.7, -11.7, -8.2], "ωB97M(2)": [-18.3, -13.0, -9.3], "CCSD(T)": [-18.4, -13.1, -9.3]}}}}, "simulated_growth": {"about": "Simulated every 25 °C. Growth is the metal's atoms a nm² in the last cycle, and counts from 0.15. It's unlimited, as in chemical vapour deposition, if it's over 30 or if a dose of the precursor by itself still deposits over a quarter as much after 200 to 1,900 s of it, on the shared steps, which lack any traps or routes that this cycle's add. That deposit may then still be changing, by tenfold or more. What one reactant deposits otherwise is named at about that share, and etching is a net loss of the metal. Such rates assume an endless supply of gas. Self-limited growth needn't be saturated, since the cycle may clear the residues that stop a reactant by itself. A window is where growth is self-limited, the metal's share of the deposit is within 9 at.% of the film's, the precursor doesn't go on depositing with its residues, and no foreign solid is named. One is named only if it's favoured at the end of every dose (in unlimited growth, of the precursor's), among the elements and the incomplete set of compounds, nearly all binary, that were calculated. The face also has to hold over one atom a nm² of each of its foreign elements, even if only in whole ligands, so a solid may be favoured within a window too. Of several, the one that gains most for each of its atoms is named, though another may be more stable. All four functionals put every checked deposition from a halide, a carbonyl or RuO4 too far uphill, by about half of its enthalpy's mean size, so a lack of growth, or etching, may be false even where they agree.", "doubt": "With no Hubbard U, rev-vdW-DF2 forms NiO from its elements with a static energy of -1.50 eV, 40% less in size than r²SCAN+rVV10's -2.51, so it may miss an oxide. The precursor's carbon has no sink in the model's main runs, so any that stays shuts the face, and limits the growth by assumption. A lack of deposition by the precursor alone, or a window's upper end, is therefore no sign that it's stable. In the other limit, if its carbon can also become graphite with no barrier, which may be too easy, the precursor alone first goes on depositing at 225 °C in rev-vdW-DF2. Only bare C atoms and chains become graphite, so any other fragments can jam the face, and delay that by over 100 K.", "rev-vdW-DF2": {"outcomes": {"50 to 250 °C": "no growth of Ni, with solid C favoured", "275 to 300 °C": "self-limited growth, with solid C favoured", "325 to 650 °C": "self-limited growth"}, "°C": [100, 150, 200, 250, 300, 350, 400], "Ni in a cycle": [0, 0, 0, 0.046, 1.4, 1.9, 2.2], "Ni from the precursor alone, with no sink for its carbon": [0, 0, 0, 0, 0, 0, 0], "Ni from the precursor alone, if its residues can form solids, and its carbon graphite, with no barrier": [0, 0, 0.069, 2.1, 30, 280, 1900], "C left in broken ligands by its first dose": [9.5, 9.5, 9.4, 9.0, 9.5, 9.5, 9.5], "at_250_°C_where_the_cycles_give_no_growth": {"left_on_each_nm2": {"O*": 4.7, "CHC*": 3.1, "C2*": 1.4, "CO*": 0.24}, "most_limiting_step": "CH* + O* → HCO*, in the dose and purge of HCOOH. Its barrier on the bare face is 1.46 eV. Made ten times faster both ways, it raises the growth a few cycles later from 0.046 to 0.34, the most of 29 tried that pile up no residue. Over the last 20 of 200 more cycles the mean growth is 0.35 with that haste, and 0.046 without."}}, "r²SCAN+rVV10": {"outcomes": {"50 to 200 °C": "no growth of Ni, with solid C favoured", "225 to 425 °C": "self-limited growth, with solid C favoured", "450 to 650 °C": "self-limited growth"}, "°C": [100, 150, 200, 250, 300, 350, 400], "Ni in a cycle": [0, 0.005, 0.13, 0.82, 1.6, 1.6, 1.7], "Ni from the precursor alone, with no sink for its carbon": [0, 0, 0, 0, 0, 0, 0], "Ni from the precursor alone, if its residues can form solids, and its carbon graphite, with no barrier": [0, 0.014, 0.41, 8.4, 110, 990, 6300], "C left in broken ligands by its first dose": [8.1, 9.5, 9.5, 9.5, 9.5, 9.5, 9.5], "at_200_°C_where_the_cycles_give_no_growth": {"left_on_each_nm2": {"CO*": 4.8, "O*": 4.7, "CHC*": 1.8, "C2H2*": 0.37}, "most_limiting_step": "CO* → CO(g), in the dose and purge of HCOOH. Its barrier on the bare face is 2.03 eV. Made ten times faster both ways, it raises the growth a few cycles later from 0.13 to 0.43, the most of 26 tried that pile up no residue. Over the last 20 of 200 more cycles the mean growth is 0.43 with that haste, and 0.13 without."}}, "optB88-vdW": {"outcomes": {"50 to 225 °C": "no growth of Ni, with solid C favoured", "250 to 275 °C": "self-limited growth, with solid C favoured", "300 to 650 °C": "self-limited growth"}, "°C": [100, 150, 200, 250, 300, 350, 400], "Ni in a cycle": [0, 0, 0.019, 0.17, 1.8, 2.3, 2.7], "Ni from the precursor alone, with no sink for its carbon": [0, 0, 0, 0, 0, 0, 0], "Ni from the precursor alone, if its residues can form solids, and its carbon graphite, with no barrier": [0, 0.018, 0.35, 8.0, 100, 850, 5300], "still_changing_in_the_last_cycle": "50 °C", "C left in broken ligands by its first dose": [9.7, 9.5, 9.4, 9.4, 9.5, 9.5, 9.5], "at_225_°C_where_the_cycles_give_no_growth": {"left_on_each_nm2": {"O*": 4.8, "CHC*": 3.4, "C2*": 1.0, "CO*": 0.3}, "most_limiting_step": "CH2CH* + H* → C2H4*, in the dose and purge of HCOOH. Its barrier on the bare face is 0.58 eV. Made ten times faster both ways, it raises the growth a few cycles later from 0.054 to 0.48, the most of 34 tried that pile up no residue. Over the last 20 of 200 more cycles the mean growth is 0.48 with that haste, and 0.054 without."}}, "RPBE": {"outcomes": {"50 to 650 °C": "no growth of Ni"}, "°C": [100, 150, 200, 250, 300, 350, 400], "Ni in a cycle": [0, 0, 0, 0, 0, 0, 0], "Ni from the precursor alone, with no sink for its carbon": [0, 0, 0, 0, 0, 0, 0], "Ni from the precursor alone, if its residues can form solids, and its carbon graphite, with no barrier": [0, 0, 0, 0, 0, 0, 0], "C left in broken ligands by its first dose": [0, 0, 0, 0, 0, 0, 0], "at_400_°C_where_the_cycles_give_no_growth": {"left_on_each_nm2": {"O*": 4.1}}}, "rev-vdW-DF2, if every adsorbate crowds every other": {"50 to 275 °C": "no growth of Ni, with solid C favoured", "300 to 325 °C": "self-limited growth, with solid C favoured", "350 to 650 °C": "self-limited growth"}}, "one_simulated_cycle": {"about": "Cycle 3 of rev-vdW-DF2's simulation at 375 °C, on each nm². Only the largest amounts are given.", "doses": [{"dose": "Ni(acac)2", "gases_given_off_less_taken_up": {"H2(g)": 15, "CO(g)": 12, "Ni(acac)2(g)": -2.1, "CH2CO(g)": 0.18, "CO2(g)": 0.09}, "left_after_its_purge": {"C2*": 4.6, "C*": 0.079, "CHC*": 0.06}}, {"dose": "HCOOH", "gases_given_off_less_taken_up": {"HCOOH(g)": -1500000, "H2(g)": 1500000, "CO2(g)": 1500000, "CO(g)": 3600, "H2O(g)": 3500, "C2H4(g)": 0.08, "C2H2(g)": 0.0065}, "left_after_its_purge": {"O*": 3.4}}]}, "simulated_window_up_to_400_°C": {"rev-vdW-DF2": "325 to 400 °C", "r²SCAN+rVV10": "none", "optB88-vdW": "300 to 400 °C", "RPBE": "none", "agreement": "The functionals disagree on whether there is one.", "rev-vdW-DF2, if every adsorbate crowds every other": "350 to 400 °C", "what the precursor's own deposition leaves of each window if its carbon can also become graphite with no barrier": {"rev-vdW-DF2": "none", "optB88-vdW": "none"}, "caveat": "Within rev-vdW-DF2's window, a long dose of the precursor by itself favours solid C. It might go on decomposing on that solid, which the model can't show, so a real window may end far lower.", "solids_within_a_cycle": "At 375 °C rev-vdW-DF2 favours solid C after Ni(acac)2, by 0.96 eV an atom. The model keeps such atoms on top, for another dose to remove, so a real film may be less pure, or that solid.", "self-limited growth, without the window's other conditions": {"rev-vdW-DF2": "275 to 400 °C", "r²SCAN+rVV10": "225 to 400 °C", "optB88-vdW": "250 to 400 °C", "RPBE": "none"}}}